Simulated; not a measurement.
{"property": "how strain changes a point defect's energies", "host": "L1₂ Al3Sc", "formula": "Al3Sc", "defect": "Cd on a site of Al", "symbol": "Cd_Al", "method": "Plane-wave PAW DFT, in a supercell of 108 sites with 6×6×6 k-points, Methfessel–Paxton smearing of 0.2 eV and the defect's own symmetry, at 0 K and without vibrations, dispersion or spin–orbit coupling. It started on that site and was rattled and relaxed, and no other site was searched. PBEsol relaxed the atoms to 0.005 eV/Å without strain, and to 0.01 at each strain of the series. r²SCAN and RPBE each moved the atoms again, without strain. Each method has its own lattice and elastic constants, and its cutoff's middle is 390 eV in PBEsol, 450 eV in r²SCAN and 390 eV in RPBE. Each relaxed cell was searched for lower electronic states of that symmetry. A strained one starts from the unstrained structure and magnetic order, so another form may come lower under strain. Dipoles come from the stress less the perfect supercell's, averaged over the defect's own symmetry.", "known_error": "On about 4×4×4 k-points the main method (PBEsol, or RPBE in Fe, Co and Ni) missed 63 measured volumes of solutes and vacancies in elemental metals by just over 25% of their mean size on average, with every clear sign right, which narrowly fails a mark that was set beforehand. It was worst in iron and for both vacancies that were checked, whose contractions came out about twice the measured ones. No compound was checked. The series' departures from straight lines depend on the k-mesh, and are unsure.", "definitions": "Strain and stress are positive in tension. The conventional cell's a lies along x and its b in the plane of x and y, and tensors are listed as xx, yy, zz, yz, xz and xy. The elastic dipole is minus the formation energy's slope in the strain, with the atoms' chemical potentials fixed. The relaxation volume is that energy's slope in the pressure, where 1 Å³ is 6.24 meV/GPa. It's the crystal's change of volume at a fixed number of sites. An atom's listed neighbours are only its nearest, and may leave out bonds that are over about a tenth longer. Under biaxial strain the crystal is a film on the named plane with a free face, and under uniaxial stress a bar along the named direction with free sides, both by linear elasticity. Slopes are for the printed orientation under each equivalent plane or direction. The series takes at each sign the one that lowers the energy most, as if the defect could turn.", "notes": [], "host_crystal": {"space_group": "Pm-3m", "a_b_c_Å": {"PBEsol": [4.071, 4.071, 4.071], "r²SCAN": [4.086, 4.086, 4.086], "RPBE": [4.138, 4.138, 4.138]}, "volume_per_atom_Å3": {"PBEsol": 16.87, "r²SCAN": 17.06, "RPBE": 17.71}, "bulk_modulus_GPa": {"PBEsol": 92, "r²SCAN": 94, "RPBE": 83}, "elastic_constants_in_PBEsol_GPa": {"C11": 192, "C12": 42, "C44": 78}}, "structure_in_PBEsol": {"point_group_within_0.04_Å": "4/mmm", "in_words": "One Cd has 8 Al at 2.90 Å and 4 Sc at 2.93 Å, and lies on a site of Al, which in the perfect crystal has 12 neighbours at a mean 2.88 Å.", "nearest_atoms_Å": ["Cd 0.00 0.00 0.00", "Al 2.04 -2.06 0.00", "Al 2.04 0.00 -2.06", "Al 2.04 0.00 2.06", "Al -2.04 -2.06 0.00", "Al -2.04 0.00 -2.06", "Al 2.04 2.06 0.00", "Al -2.04 0.00 2.06", "Al -2.04 2.06 0.00", "Sc 0.00 -2.07 -2.07", "Sc 0.00 -2.07 2.07", "Sc 0.00 2.07 -2.07", "Sc 0.00 2.07 2.07"]}, "Bader_charges_and_volumes_in_PBEsol": "Cd -0.98 e and 22.7 Å³; the perfect host's Al -0.36 e and 18.4 Å³; the perfect host's Sc +1.09 e and 12.2 Å³", "elastic_dipole_eV": {"PBEsol": [2.1, 3.2, 3.2, 0.0, 0.0, 0.0], "r²SCAN": [2.6, 3.7, 3.7, 0.0, 0.0, 0.0], "RPBE": [2.7, 3.6, 3.6, 0.0, 0.0, 0.0]}, "relaxation_volume_Å3": {"PBEsol": 5.0, "r²SCAN": 5.7, "RPBE": 6.4}, "slopes_of_the_formation_energy": {"meV_per_%_of_biaxial_strain": {"(0 0 1), (0 1 0)": {"PBEsol": -40, "r²SCAN": -48, "RPBE": -47}, "(1 0 0)": {"PBEsol": -55, "r²SCAN": -63, "RPBE": -61}}, "meV_per_%_of_strain_under_uniaxial_stress": {"[1 0 0]": {"PBEsol": -10, "r²SCAN": -14, "RPBE": -14}, "[0 1 0], [0 0 1]": {"PBEsol": -23, "r²SCAN": -26, "RPBE": -25}}}, "agreement_of_the_methods": "Each of the defect's volumes and slopes has 3 methods. Of the 5 that aren't close to zero, they agree on every sign, and their range is a median 18% of the largest size.", "series_in_PBEsol": {"hydrostatic_pressure": {"volume_change_%": [-1.5, 0.0, 1.5], "pressure_GPa": [1.42, 0.0, -1.33], "defect": {"change_in_formation_energy_meV": [44, 0, -42], "mean_distance_from_Cd_to_its_8_nearest_Al_Å": [2.881, 2.896, 2.91]}}, "biaxial_strain_on_(0 0 1)_unless_another_is_named": {"strain_%": [-2.0, -1.0, 0.0, 1.0, 2.0], "stress_GPa": [-4.75, -2.26, 0.0, 2.05, 3.88], "volume_change_per_unit_strain": 1.56, "defect": {"plane": ["(0 0 1)", "(0 0 1)", null, "(1 0 0)", "(1 0 0)"], "change_in_formation_energy_meV": [83, 41, 0, -53, -103], "mean_distance_from_Cd_to_its_8_nearest_Al_Å": [2.858, 2.877, 2.896, 2.904, 2.913]}}, "uniaxial_stress_along_[1 0 0]_unless_another_is_named": {"strain_%": [-1.0, 0.0, 1.0], "stress_GPa": [-1.79, 0.0, 1.74], "volume_change_per_unit_strain": 0.64, "defect": {"direction": ["[1 0 0]", null, "[0 1 0]"], "change_in_formation_energy_meV": [10, 0, -22], "mean_distance_from_Cd_to_its_8_nearest_Al_Å": [2.884, 2.896, 2.899]}}}, "run_times": ["PBEsol relaxation, in the DFT code (108 atoms): 23 s on 32 vCPUs (AMD EPYC 9755).", "PBEsol relaxation and search for lower states of the perfect supercell, in the DFT code (108 atoms): 32 s on 32 vCPUs (AMD EPYC).", "PBEsol relaxation and search for lower states, in the DFT code (108 atoms): 110 s on 32 vCPUs (AMD EPYC).", "PBEsol relaxations and searches for lower states under strain of the perfect supercell, in the DFT code, 5 runs (108 atoms): 64 to 221 s each on 32 vCPUs (AMD EPYC).", "PBEsol relaxations and searches for lower states under strain, in the DFT code, 3 runs (108 atoms): 202 to 497 s each on 32 vCPUs (AMD EPYC, Intel Xeon).", "r²SCAN relaxation and search for lower states of the perfect supercell, in the DFT code (108 atoms): 53 s on 32 vCPUs (AMD EPYC).", "r²SCAN relaxation and search for lower states, in the DFT code (108 atoms): 377 s on 32 vCPUs (AMD EPYC 9755).", "RPBE relaxation and search for lower states of the perfect supercell, in the DFT code (108 atoms): 46 s on 32 vCPUs (AMD EPYC).", "RPBE relaxation and search for lower states, in the DFT code (108 atoms): 218 s on 32 vCPUs (AMD EPYC 9755)."]}